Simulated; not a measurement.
{"material": "amorphous Ga₀.₇Al₀.₃O₁.₅ on Si", "family": "amorphous insulators on silicon, germanium and other cubic channels", "design": {"channel": "Si", "host": "Ga", "guest": "Al", "share": 0.3, "nitrogen": 0}, "what": "one periodic stack of amorphous Ga₀.₇Al₀.₃O₁.₅ and Si(001), with two interfaces", "formula": "Al16Ga38O97Si88", "method": "A stack is periodic, with two abrupt interfaces on Si(001), and has no native oxide, interlayer, hydrogen or fixed charge. The insulator has just enough extra anions to take the electrons of the faces' cut bonds. The insulator was melted and quenched between the faces by the learned potential PET-MAD, with every mass set to 25 u, under restraints that keep the channel whole, its back bonds free of anions, the anions apart and the film unpolarised. Then r²SCAN relaxed it for up to about eight steps at one k-point, with the channel's inner planes held, and lined up the two sides by the potentials at their atoms. The insulator's edges are medians over 6 cells of the glass alone, which PET-MAD quenched and r²SCAN relaxed. They are from PBE0 with 1/ε∞ of exact exchange, in one snapshot of PET-MAD's zero-point and 300 K vibrations. The channel's edges are HSE06's at r²SCAN's lattice, with the valence edge raised as spin–orbit coupling raises r²SCAN's. The code is our DFT code, but for the channel's lattice and spin–orbit shift and the glass's ε∞, which are VASP's.", "check_against_measurements": {"summary": "This method failed its check, against internal photoemission from one group on 12 channels and photoemission from seven groups on silicon. Between channels, a change in the insulator's conduction edge over the channel's valence edge was 0.68 eV off (root mean square), where 0.5 was allowed and predicting no change gives 0.70. A change of insulator was 0.69 eV off for electrons, against 0.64, and 0.87 for holes, against 0.92. Without silica, both were about twice as far off as predicting no change. Against internal photoemission, the conduction edges of insulators other than silica lay 0.5 eV too low on silicon, on average, and 0.5 eV too high on germanium. Barriers for holes were 0.7 eV too high on average, and Al₂O₃'s and HfO₂'s on silicon 0.9 to 2.3 eV too high. Nine of the alloy channels weren't compared, SiGe among them. The channel's gap, which the barrier for electrons subtracts, is unchecked, as are the density, the permittivity and the bonds.", "properties": {}}, "caveats": ["The potential feels no long-range field, and it sets where the ions near the interface end up, and so the interface's dipole. Melting eight pairs again in r²SCAN moved their mean barriers by up to 0.7 eV, and the standard errors leave that out.", "A stack has a gap if r²SCAN gives it over 0.3 eV at its one k-point. The others are averaged in, and the mean is unsound if they are the majority.", "By our own rule, a cell is partly crystallised if its cations' strongest Bragg peak is over half a perfect crystal's. Glassy ones have 0.15 to 0.4 of it, and some lie between.", "The hybrid's gaps of these glasses can miss those of real films by about 2 eV either way. Silica's is 9.9 eV against a measured 8.9 (Afanas'ev and Stesmans, 2000)."], "this_stack": {"electron_barrier_ev": null, "hole_barrier_ev": null, "r2scan_gap_at_one_k_point_ev": 0.024}, "mean_of_all_stacks": {"electron_barrier_ev": null, "hole_barrier_ev": null, "percent_with_a_gap": 10.0}, "partly_crystallised": false, "strongest_bragg_peak_of_the_cations": 0.175, "mean_atom_of_the_channel_faces": {"bonds_to_insulator_anions": 2.125, "bonds_to_insulator_cations": 0.062, "bonds_along_the_face": 0.0, "share_with_under_four_bonds": 0.0}, "largest_force_left_ev_angstrom": 0.143, "quench_ps": 14.7, "structure_from_learned_potential": {"lattice_angstrom": [[10.88, 0.0, 0.0], [0.0, 10.88, 0.0], [0.0, 0.0, 31.844]], "sites_fractional": [["Si", 0.9711, 0.9914, 0.4268], ["Si", 0.2732, 0.2572, 0.4258], ["Si", 0.9961, 0.4669, 0.4272], ["Si", 0.2686, 0.7664, 0.4242], ["Si", 0.4746, 0.9762, 0.4317], ["Si", 0.7785, 0.2717, 0.4248], ["Si", 0.4862, 0.4643, 0.429], ["Si", 0.7758, 0.7719, 0.4409], ["Si", 0.1282, 0.3623, 0.3824], ["Si", 0.3789, 0.1158, 0.3841], ["Si", 0.1207, 0.8783, 0.3857], ["Si", 0.3816, 0.6185, 0.3868], ["Si", 0.6304, 0.3745, 0.3834], ["Si", 0.8711, 0.1244, 0.381], ["Si", 0.6257, 0.8652, 0.3918], ["Si", 0.8787, 0.625, 0.3923], ["Si", 0.9998, 0.2457, 0.3398], ["Si", 0.2474, 0.999, 0.3417], ["Si", 0.9977, 0.7471, 0.3441], ["Si", 0.25, 0.4996, 0.3426], ["Si", 0.5024, 0.2472, 0.342], ["Si", 0.741, 0.9942, 0.3433], ["Si", 0.5031, 0.748, 0.344], ["Si", 0.7538, 0.5073, 0.3437], ["Si", 0.125, 0.125, 0.2989], ["Si", 0.375, 0.375, 0.2989], ["Si", 0.125, 0.625, 0.2989], ["Si", 0.375, 0.875, 0.2989], ["Si", 0.625, 0.125, 0.2989], ["Si", 0.875, 0.375, 0.2989], ["Si", 0.625, 0.625, 0.2989], ["Si", 0.875, 0.875, 0.2989], ["Si", 0.0, 0.0, 0.2562], ["Si", 0.25, 0.25, 0.2562], ["Si", 0.0, 0.5, 0.2562], ["Si", 0.25, 0.75, 0.2562], ["Si", 0.5, 0.0, 0.2562], ["Si", 0.75, 0.25, 0.2562], ["Si", 0.5, 0.5, 0.2562], ["Si", 0.75, 0.75, 0.2562], ["Si", 0.125, 0.375, 0.2135], ["Si", 0.375, 0.125, 0.2135], ["Si", 0.125, 0.875, 0.2135], ["Si", 0.375, 0.625, 0.2135], ["Si", 0.625, 0.375, 0.2135], ["Si", 0.875, 0.125, 0.2135], ["Si", 0.625, 0.875, 0.2135], ["Si", 0.875, 0.625, 0.2135], ["Si", 0.0, 0.25, 0.1708], ["Si", 0.25, 0.0, 0.1708], ["Si", 0.0, 0.75, 0.1708], ["Si", 0.25, 0.5, 0.1708], ["Si", 0.5, 0.25, 0.1708], ["Si", 0.75, 0.0, 0.1708], ["Si", 0.5, 0.75, 0.1708], ["Si", 0.75, 0.5, 0.1708], ["Si", 0.125, 0.125, 0.1281], ["Si", 0.375, 0.375, 0.1281], ["Si", 0.125, 0.625, 0.1281], ["Si", 0.375, 0.875, 0.1281], ["Si", 0.625, 0.125, 0.1281], ["Si", 0.875, 0.375, 0.1281], ["Si", 0.625, 0.625, 0.1281], ["Si", 0.875, 0.875, 0.1281], ["Si", 0.0075, 0.9984, 0.0843], ["Si", 0.2543, 0.2402, 0.0836], ["Si", 0.9993, 0.5052, 0.0857], ["Si", 0.2474, 0.7521, 0.0832], ["Si", 0.4957, 0.0021, 0.0825], ["Si", 0.7484, 0.2502, 0.0842], ["Si", 0.5044, 0.4964, 0.0836], ["Si", 0.7487, 0.752, 0.0859], ["Si", 0.1298, 0.3782, 0.0462], ["Si", 0.367, 0.1112, 0.034], ["Si", 0.1286, 0.8783, 0.0374], ["Si", 0.3799, 0.6287, 0.0423], ["Si", 0.627, 0.3691, 0.0372], ["Si", 0.8846, 0.1306, 0.0441], ["Si", 0.6307, 0.8805, 0.0418], ["Si", 0.8731, 0.6308, 0.0425], ["Si", 0.978, 0.2886, 0.0035], ["Si", 0.2478, 0.9607, 0.9747], ["Si", 0.9703, 0.778, 0.9976], ["Si", 0.2773, 0.4776, 0.004], ["Si", 0.4786, 0.2621, 0.9929], ["Si", 0.7767, 0.9949, 0.0017], ["Si", 0.533, 0.7258, 0.0021], ["Si", 0.7619, 0.4992, 0.9971], ["O", 0.5033, 0.5394, 0.8992], ["O", 0.1699, 0.9636, 0.5224], ["Al", 0.3204, 0.4027, 0.6948], ["Ga", 0.9618, 0.7766, 0.6357], ["Al", 0.2808, 0.7535, 0.5881], ["O", 0.8062, 0.5497, 0.5642], ["O", 0.1336, 0.1489, 0.7104], ["Al", 0.7648, 0.008, 0.6838], ["O", 0.6892, 0.5368, 0.72], ["Al", 0.9508, 0.4834, 0.5812], ["Ga", 0.9922, 0.4927, 0.8485], ["O", 0.0819, 0.4793, 0.5494], ["O", 0.1572, 0.7353, 0.5462], ["O", 0.1182, 0.2115, 0.5434], ["Ga", 0.3836, 0.824, 0.9222], ["O", 0.001, 0.7113, 0.9532], ["O", 0.4622, 0.8376, 0.8683], ["O", 0.6201, 0.1063, 0.7986], ["O", 0.1843, 0.6374, 0.6902], ["Al", 0.6067, 0.1943, 0.585], ["O", 0.8052, 0.1586, 0.7053], ["Al", 0.771, 0.6939, 0.8384], ["Ga", 0.8149, 0.2581, 0.6441], ["Ga", 0.4842, 0.8882, 0.7205], ["O", 0.1373, 0.0249, 0.9497], ["O", 0.3761, 0.3718, 0.9894], ["Al", 0.1478, 0.5627, 0.6447], ["O", 0.8773, 0.393, 0.9914], ["Ga", 0.1016, 0.6123, 0.5059], ["O", 0.7863, 0.9184, 0.739], ["O", 0.9086, 0.3274, 0.5896], ["O", 0.3552, 0.9857, 0.7008], ["O", 0.3817, 0.8429, 0.6305], ["Ga", 0.5205, 0.5214, 0.8446], ["O", 0.9064, 0.6337, 0.8635], ["O", 0.6658, 0.8746, 0.5984], ["O", 0.486, 0.7113, 0.7168], ["Ga", 0.5516, 0.5721, 0.6852], ["O", 0.3606, 0.2441, 0.6818], ["O", 0.3745, 0.9927, 0.9387], ["O", 0.5425, 0.4825, 0.4755], ["Al", 0.2972, 0.1343, 0.7174], ["O", 0.7489, 0.0983, 0.6315], ["Al", 0.2595, 0.9227, 0.6541], ["O", 0.7237, 0.0789, 0.9641], ["O", 0.3782, 0.1672, 0.7656], ["O", 0.3287, 0.4482, 0.5265], ["Ga", 0.1454, 0.3861, 0.9339], ["O", 0.3894, 0.1245, 0.8553], ["O", 0.8713, 0.8883, 0.4418], ["Ga", 0.8582, 0.2358, 0.7528], ["O", 0.385, 0.8055, 0.5497], ["O", 0.9174, 0.1086, 0.9], ["Ga", 0.6549, 0.2663, 0.821], ["O", 0.5099, 0.3635, 0.8179], ["O", 0.036, 0.7826, 0.7648], ["Ga", 0.7529, 0.9931, 0.7907], ["Ga", 0.1129, 0.3736, 0.7838], ["Ga", 0.0574, 0.3053, 0.6888], ["O", 0.0258, 0.4695, 0.9037], ["O", 0.0977, 0.5418, 0.8057], ["O", 0.603, 0.9459, 0.6826], ["O", 0.3067, 0.3212, 0.5952], ["O", 0.6944, 0.7339, 0.8889], ["Ga", 0.6163, 0.1436, 0.5016], ["Ga", 0.2037, 0.3588, 0.5452], ["O", 0.0414, 0.2584, 0.9568], ["O", 0.6804, 0.5537, 0.828], ["Al", 0.1345, 0.1079, 0.499], ["O", 0.1397, 0.9017, 0.6919], ["O", 0.2473, 0.3293, 0.8208], ["Al", 0.3805, 0.7897, 0.8217], ["O", 0.7751, 0.5376, 0.9426], ["Ga", 0.3399, 0.1828, 0.6268], ["Ga", 0.9372, 0.1833, 0.8469], ["Ga", 0.7508, 0.1259, 0.911], ["O", 0.2716, 0.7252, 0.7638], ["Ga", 0.3826, 0.4765, 0.6007], ["Al", 0.4849, 0.4171, 0.5212], ["Ga", 0.7868, 0.9842, 0.5854], ["O", 0.216, 0.0666, 0.6326], ["O", 0.5417, 0.2673, 0.5363], ["O", 0.5183, 0.7619, 0.9505], ["Al", 0.245, 0.2102, 0.8578], ["O", 0.7202, 0.2086, 0.4651], ["O", 0.2177, 0.7167, 0.4697], ["Ga", 0.053, 0.0425, 0.6718], ["O", 0.6766, 0.5811, 0.6434], ["Al", 0.3993, 0.628, 0.7552], ["Ga", 0.279, 0.8331, 0.5084], ["Ga", 0.1384, 0.7064, 0.8056], ["Ga", 0.8273, 0.6995, 0.5319], ["O", 0.9537, 0.0284, 0.5722], ["Ga", 0.4546, 0.0644, 0.8039], ["O", 0.9123, 0.9371, 0.6622], ["O", 0.6955, 0.0971, 0.5511], ["O", 0.362, 0.8757, 0.4472], ["O", 0.7537, 0.2415, 0.8663], ["O", 0.7227, 0.7439, 0.488], ["Ga", 0.058, 0.8794, 0.5602], ["O", 0.2669, 0.5988, 0.6077], ["O", 0.998, 0.5896, 0.6234], ["O", 0.5155, 0.0372, 0.4755], ["O", 0.8751, 0.1146, 0.7962], ["O", 0.8689, 0.8856, 0.9848], ["O", 0.893, 0.6995, 0.6884], ["O", 0.1726, 0.4095, 0.6639], ["O", 0.7241, 0.8633, 0.8274], ["Ga", 0.7322, 0.5145, 0.7745], ["O", 0.8846, 0.3701, 0.4398], ["O", 0.2326, 0.7827, 0.8434], ["O", 0.4288, 0.4815, 0.6589], ["Al", 0.6236, 0.8717, 0.873], ["O", 0.2097, 0.5151, 0.9603], ["O", 0.2355, 0.3587, 0.7422], ["Ga", 0.8759, 0.7718, 0.742], ["O", 0.7461, 0.3438, 0.7783], ["O", 0.9934, 0.3342, 0.7426], ["O", 0.486, 0.1042, 0.6097], ["O", 0.2246, 0.2559, 0.9098], ["O", 0.8827, 0.3953, 0.6724], ["O", 0.8218, 0.6627, 0.7823], ["O", 0.6166, 0.0256, 0.89], ["O", 0.0147, 0.071, 0.4663], ["O", 0.9561, 0.6875, 0.4982], ["Ga", 0.6223, 0.6216, 0.9278], ["O", 0.9008, 0.8043, 0.578], ["Ga", 0.9239, 0.5986, 0.9233], ["Ga", 0.3744, 0.3396, 0.7802], ["O", 0.5249, 0.5007, 0.5691], ["Ga", 0.8159, 0.5483, 0.6779], ["O", 0.444, 0.6388, 0.8087], ["O", 0.6262, 0.6097, 0.9893], ["O", 0.5174, 0.2254, 0.9442], ["O", 0.4516, 0.9028, 0.7833], ["O", 0.6701, 0.3223, 0.6139], ["Ga", 0.6736, 0.4858, 0.5949], ["Al", 0.078, 0.1364, 0.9182], ["O", 0.0923, 0.4939, 0.4642], ["O", 0.2362, 0.1978, 0.4706], ["O", 0.1366, 0.8351, 0.6158], ["O", 0.4235, 0.4754, 0.739], ["Ga", 0.5314, 0.9341, 0.6241], ["O", 0.3774, 0.3616, 0.4354], ["O", 0.9808, 0.3391, 0.825], ["Ga", 0.4678, 0.103, 0.9101], ["Ga", 0.1526, 0.7641, 0.7225], ["Ga", 0.001, 0.1868, 0.5846], ["O", 0.104, 0.1313, 0.8586], ["O", 0.9955, 0.19, 0.6459], ["O", 0.2636, 0.8132, 0.9614]]}, "structure_after_r2scan": {"lattice_angstrom": [[10.88, 0.0, 0.0], [0.0, 10.88, 0.0], [0.0, 0.0, 31.844]], "sites_fractional": [["Si", 0.9674, 0.9936, 0.4267], ["Si", 0.2718, 0.2598, 0.4263], ["Si", 0.9871, 0.4752, 0.4261], ["Si", 0.2672, 0.7693, 0.4262], ["Si", 0.4717, 0.9801, 0.4311], ["Si", 0.776, 0.2751, 0.4251], ["Si", 0.4822, 0.4686, 0.4288], ["Si", 0.7721, 0.7742, 0.4377], ["Si", 0.1264, 0.3675, 0.3841], ["Si", 0.3759, 0.1186, 0.3839], ["Si", 0.1192, 0.8795, 0.387], ["Si", 0.3782, 0.6216, 0.3875], ["Si", 0.6274, 0.3766, 0.384], ["Si", 0.8692, 0.1276, 0.3813], ["Si", 0.6218, 0.8691, 0.3914], ["Si", 0.8741, 0.6291, 0.39], ["Si", 0.001, 0.2479, 0.3406], ["Si", 0.2464, 0.9984, 0.342], ["Si", 0.9984, 0.7489, 0.3438], ["Si", 0.2493, 0.5, 0.343], ["Si", 0.502, 0.2481, 0.3421], ["Si", 0.7417, 0.9957, 0.3432], ["Si", 0.5017, 0.7483, 0.3439], ["Si", 0.7517, 0.5062, 0.3431], ["Si", 0.125, 0.125, 0.2989], ["Si", 0.375, 0.375, 0.2989], ["Si", 0.125, 0.625, 0.2989], ["Si", 0.375, 0.875, 0.2989], ["Si", 0.625, 0.125, 0.2989], ["Si", 0.875, 0.375, 0.2989], ["Si", 0.625, 0.625, 0.2989], ["Si", 0.875, 0.875, 0.2989], ["Si", 0.0, 0.0, 0.2562], ["Si", 0.25, 0.25, 0.2562], ["Si", 0.0, 0.5, 0.2562], ["Si", 0.25, 0.75, 0.2562], ["Si", 0.5, 0.0, 0.2562], ["Si", 0.75, 0.25, 0.2562], ["Si", 0.5, 0.5, 0.2562], ["Si", 0.75, 0.75, 0.2562], ["Si", 0.125, 0.375, 0.2135], ["Si", 0.375, 0.125, 0.2135], ["Si", 0.125, 0.875, 0.2135], ["Si", 0.375, 0.625, 0.2135], ["Si", 0.625, 0.375, 0.2135], ["Si", 0.875, 0.125, 0.2135], ["Si", 0.625, 0.875, 0.2135], ["Si", 0.875, 0.625, 0.2135], ["Si", 0.0, 0.25, 0.1708], ["Si", 0.25, 0.0, 0.1708], ["Si", 0.0, 0.75, 0.1708], ["Si", 0.25, 0.5, 0.1708], ["Si", 0.5, 0.25, 0.1708], ["Si", 0.75, 0.0, 0.1708], ["Si", 0.5, 0.75, 0.1708], ["Si", 0.75, 0.5, 0.1708], ["Si", 0.125, 0.125, 0.1281], ["Si", 0.375, 0.375, 0.1281], ["Si", 0.125, 0.625, 0.1281], ["Si", 0.375, 0.875, 0.1281], ["Si", 0.625, 0.125, 0.1281], ["Si", 0.875, 0.375, 0.1281], ["Si", 0.625, 0.625, 0.1281], ["Si", 0.875, 0.875, 0.1281], ["Si", 0.0051, 0.0003, 0.0849], ["Si", 0.2542, 0.2398, 0.0838], ["Si", 0.999, 0.5047, 0.0858], ["Si", 0.2461, 0.7529, 0.0839], ["Si", 0.4932, 0.004, 0.0828], ["Si", 0.7485, 0.2509, 0.0842], ["Si", 0.5033, 0.4971, 0.0837], ["Si", 0.7485, 0.7515, 0.0866], ["Si", 0.1295, 0.3771, 0.0466], ["Si", 0.3636, 0.1107, 0.033], ["Si", 0.1222, 0.8759, 0.0391], ["Si", 0.3766, 0.6293, 0.0427], ["Si", 0.6269, 0.3704, 0.0374], ["Si", 0.8844, 0.1317, 0.0437], ["Si", 0.6286, 0.8806, 0.0439], ["Si", 0.8716, 0.63, 0.0432], ["Si", 0.9794, 0.2898, 0.003], ["Si", 0.2356, 0.9661, 0.9799], ["Si", 0.9664, 0.7775, 0.9993], ["Si", 0.2755, 0.4774, 0.0047], ["Si", 0.4787, 0.2638, 0.9946], ["Si", 0.7728, 0.9925, 0.004], ["Si", 0.5311, 0.7278, 0.0042], ["Si", 0.7624, 0.4998, 0.9981], ["O", 0.5045, 0.5416, 0.9012], ["O", 0.1589, 0.9614, 0.5197], ["Al", 0.3133, 0.4101, 0.6964], ["Ga", 0.9633, 0.7975, 0.6372], ["Al", 0.2718, 0.7611, 0.5925], ["O", 0.7991, 0.5498, 0.5608], ["O", 0.1275, 0.1615, 0.7113], ["Al", 0.7602, 0.0143, 0.6854], ["O", 0.6966, 0.5424, 0.7182], ["Al", 0.94, 0.4785, 0.5798], ["Ga", 0.9805, 0.4952, 0.8497], ["O", 0.073, 0.484, 0.5492], ["O", 0.1581, 0.7394, 0.5501], ["O", 0.1134, 0.2116, 0.5437], ["Ga", 0.3789, 0.8352, 0.9264], ["O", 0.0011, 0.713, 0.9547], ["O", 0.451, 0.8374, 0.8717], ["O", 0.606, 0.1113, 0.7999], ["O", 0.1589, 0.6394, 0.6901], ["Al", 0.5854, 0.2066, 0.5822], ["O", 0.7991, 0.1601, 0.7083], ["Al", 0.7618, 0.6995, 0.8397], ["Ga", 0.8073, 0.2627, 0.6404], ["Ga", 0.4826, 0.8912, 0.7204], ["O", 0.1196, 0.0218, 0.954], ["O", 0.3773, 0.3748, 0.9899], ["Al", 0.1336, 0.5637, 0.6444], ["O", 0.8773, 0.3927, 0.991], ["Ga", 0.1025, 0.6242, 0.508], ["O", 0.7791, 0.9235, 0.7403], ["O", 0.8974, 0.3225, 0.5873], ["O", 0.355, 0.9932, 0.7019], ["O", 0.3775, 0.8468, 0.6342], ["Ga", 0.5123, 0.5271, 0.8462], ["O", 0.8943, 0.634, 0.8659], ["O", 0.6554, 0.8832, 0.5962], ["O", 0.4857, 0.714, 0.7182], ["Ga", 0.5544, 0.5741, 0.6863], ["O", 0.3528, 0.2517, 0.6827], ["O", 0.356, 0.0034, 0.9392], ["O", 0.5349, 0.4941, 0.4756], ["Al", 0.2913, 0.1393, 0.7177], ["O", 0.747, 0.1019, 0.633], ["Al", 0.2531, 0.9253, 0.6574], ["O", 0.7102, 0.0722, 0.9671], ["O", 0.3673, 0.1739, 0.7661], ["O", 0.3126, 0.4532, 0.523], ["Ga", 0.1513, 0.3851, 0.9324], ["O", 0.3699, 0.1231, 0.8554], ["O", 0.8679, 0.8901, 0.4424], ["Ga", 0.8468, 0.2406, 0.7552], ["O", 0.379, 0.8191, 0.5549], ["O", 0.8858, 0.1051, 0.9029], ["Ga", 0.6397, 0.2719, 0.8217], ["O", 0.4935, 0.3678, 0.8207], ["O", 0.0271, 0.7856, 0.765], ["Ga", 0.7404, 0.9983, 0.7917], ["Ga", 0.099, 0.3782, 0.7841], ["Ga", 0.0435, 0.3126, 0.6882], ["O", 0.0268, 0.4717, 0.9041], ["O", 0.0851, 0.5434, 0.8068], ["O", 0.6006, 0.9489, 0.6816], ["O", 0.2996, 0.3273, 0.5951], ["O", 0.6858, 0.7404, 0.8902], ["Ga", 0.6091, 0.1527, 0.5002], ["Ga", 0.1949, 0.3618, 0.5451], ["O", 0.0417, 0.2583, 0.9553], ["O", 0.6687, 0.5621, 0.8269], ["Al", 0.1287, 0.1098, 0.4984], ["O", 0.1392, 0.9173, 0.6982], ["O", 0.2267, 0.3224, 0.8201], ["Al", 0.371, 0.7948, 0.8248], ["O", 0.7744, 0.541, 0.9443], ["Ga", 0.3293, 0.1891, 0.6281], ["Ga", 0.9123, 0.194, 0.8518], ["Ga", 0.7187, 0.1334, 0.9149], ["O", 0.261, 0.7179, 0.7621], ["Ga", 0.3755, 0.4815, 0.6037], ["Al", 0.4692, 0.4261, 0.5194], ["Ga", 0.7721, 0.9974, 0.5847], ["O", 0.2105, 0.0689, 0.6349], ["O", 0.5251, 0.2752, 0.5338], ["O", 0.5145, 0.7693, 0.9532], ["Al", 0.2316, 0.2171, 0.8617], ["O", 0.7225, 0.2166, 0.4674], ["O", 0.2215, 0.7202, 0.4731], ["Ga", 0.0497, 0.0516, 0.6742], ["O", 0.6753, 0.5806, 0.6417], ["Al", 0.3963, 0.6313, 0.7564], ["Ga", 0.2821, 0.8405, 0.511], ["Ga", 0.1308, 0.7064, 0.8044], ["Ga", 0.8192, 0.7035, 0.5324], ["O", 0.9371, 0.0272, 0.5679], ["Ga", 0.44, 0.0683, 0.8046], ["O", 0.9111, 0.9472, 0.665], ["O", 0.6796, 0.1084, 0.5515], ["O", 0.361, 0.8792, 0.4482], ["O", 0.734, 0.2483, 0.8687], ["O", 0.727, 0.7331, 0.4852], ["Ga", 0.03, 0.863, 0.5461], ["O", 0.2589, 0.6017, 0.6097], ["O", 0.98, 0.5715, 0.6247], ["O", 0.5127, 0.0414, 0.4751], ["O", 0.861, 0.121, 0.7998], ["O", 0.866, 0.8853, 0.9862], ["O", 0.8897, 0.7094, 0.6869], ["O", 0.1655, 0.4128, 0.6647], ["O", 0.7126, 0.8694, 0.8291], ["Ga", 0.7276, 0.5214, 0.7739], ["O", 0.88, 0.376, 0.4396], ["O", 0.2197, 0.7876, 0.8421], ["O", 0.425, 0.487, 0.6606], ["Al", 0.6117, 0.8778, 0.8748], ["O", 0.2021, 0.5148, 0.9623], ["O", 0.2274, 0.3776, 0.744], ["Ga", 0.8683, 0.7761, 0.7419], ["O", 0.7324, 0.3492, 0.7795], ["O", 0.982, 0.3382, 0.7433], ["O", 0.4755, 0.1127, 0.6102], ["O", 0.262, 0.2823, 0.9095], ["O", 0.8752, 0.3913, 0.6721], ["O", 0.8146, 0.6705, 0.7835], ["O", 0.5945, 0.0309, 0.8918], ["O", 0.0065, 0.0752, 0.4666], ["O", 0.9681, 0.7386, 0.5078], ["Ga", 0.6202, 0.6274, 0.9297], ["O", 0.8952, 0.8011, 0.582], ["Ga", 0.9253, 0.5987, 0.9251], ["Ga", 0.3604, 0.3441, 0.782], ["O", 0.5107, 0.5049, 0.5687], ["Ga", 0.8241, 0.5543, 0.6729], ["O", 0.4325, 0.6442, 0.8109], ["O", 0.6232, 0.612, 0.9904], ["O", 0.5224, 0.226, 0.9454], ["O", 0.4355, 0.9059, 0.786], ["O", 0.6592, 0.3276, 0.6113], ["Ga", 0.6632, 0.4918, 0.5925], ["Al", 0.0387, 0.1199, 0.9234], ["O", 0.0653, 0.5187, 0.466], ["O", 0.2323, 0.1998, 0.471], ["O", 0.1383, 0.8273, 0.6246], ["O", 0.4234, 0.4788, 0.7402], ["Ga", 0.5228, 0.9392, 0.624], ["O", 0.377, 0.3625, 0.4372], ["O", 0.9625, 0.3428, 0.8264], ["Ga", 0.4438, 0.1173, 0.9108], ["Ga", 0.1426, 0.7681, 0.7224], ["Ga", 0.9925, 0.1812, 0.5831], ["O", 0.0841, 0.1526, 0.8696], ["O", 0.9918, 0.1923, 0.6441], ["O", 0.2624, 0.8196, 0.9664]]}, "definitions": "The barrier for holes is the channel's valence edge less the insulator's, and that for electrons is the insulator's conduction edge less the channel's. By our own rule, the glass's valence edge passes over one filled level for every 20 anions, which in oxides usually puts it 0.2 to 0.7 eV under the highest, and with nitrogen can put it further. Its conduction edge passes over up to as many empty levels that are spread over fewer than ten atoms.", "notes_on_the_results": {"why_null": "Most of this design's stacks have no gap, so charge can cross their interfaces and pin the line-up. The mean barriers are left null, as are those of each stack with no gap."}, "run_times": ["r²SCAN and HSE06 on the channel's crystal in our DFT code (8 atoms): 26 s on 16 vCPUs (Intel Xeon).", "melt, quench and vibrations of the glass with PET-MAD, 6 runs (125 atoms): 1,262 to 3,240 s each on 4 vCPUs (AMD EPYC, Intel Xeon).", "r²SCAN relaxation of the glass in our DFT code, 6 runs (125 atoms): 113 to 561 s each on 16 vCPUs (AMD EPYC, Intel Xeon).", "levels of the glass in our DFT code, once with HSE06 and twice with dielectric-dependent PBE0, 6 runs (125 atoms): 274 to 1,217 s each on 16 vCPUs (AMD EPYC, Intel Xeon).", "melt and quench of the insulator on the channel with PET-MAD, 10 runs (239 atoms): 563 to 1,585 s each on 16 vCPUs (AMD EPYC, Intel Xeon).", "r²SCAN relaxation of the stack in our DFT code, 10 runs (239 atoms): 117 to 269 s each on 16 vCPUs (AMD EPYC, Intel Xeon)."]}